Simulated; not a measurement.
{"formula": "Li2CuCoF6", "space_group": "P2_1/c", "property": "Bader charges", "method": {"name": "r²SCAN+U (U = 2.3 eV on Co), with Bader's analysis of the density", "program": "our DFT code", "known_error": "In our tests on over 100 crystals, our DFT code's and VASP's mean charges of an element differed by 0.01 e in the median, and by about 0.3 e at most, in perchlorates, where our DFT code's match a calculation with all the electrons."}, "notes": ["Sites are numbered by element in the order of the structure's list, and are given only where an element's atoms differ by 0.05 e or more.", "A Bader charge is not an oxidation state: in a salt it's usually smaller, and in an alloy it also counts how the atoms share the space.", "Our own script averages the atoms' charges, and gives any maximum of the density on a bond between two like atoms of a non-metal or metalloid to those atoms.", "The remaining notes are on the crystal's structure and ground state.", "r²SCAN+U can choose the wrong magnetic order, or give one to a crystal that really has none."], "caution": "The crystal's structure or ground state is in some doubt; see the notes after the results.", "structure": {"cell": {"a": 5.033, "b": 5.16, "c": 9.241, "beta": 121.42}, "sites": [["Li", "4e", 0.2512, 0.0298, 0.7393], ["Cu", "2a", 0, 0, 0], ["Co", "2d", 0.5, 0, 0.5], ["F", "4e", 0.0946, 0.1806, 0.4378], ["F", "4e", 0.2325, 0.6685, 0.412], ["F", "4e", 0.4162, 0.1164, 0.2714]], "relaxed_in": "r²SCAN+U (U = 2.3 eV on Co)", "starting_structure": "a calculated one from the Alexandria database"}, "values": {"mean_charges_e": {"Li": 0.92, "Cu": 1.4, "Co": 1.55, "F": -0.8}, "charges_of_unlike_sites_e": {"F1": -0.77, "F2": -0.78, "F3": -0.84}, "mean_basin_volumes_Å3": {"Li": 3.1, "Cu": 9.2, "Co": 9.1, "F": 13.0}}, "ground_state": {"method": "r²SCAN+U", "program": "our DFT code", "energy_above_hull_meV_per_atom": 33, "magnetic_order": "antiferromagnetic", "kind_of_order_is_decided_in_this_method": false}, "notes_on_the_results": {"notes": ["The remaining notes are on the crystal's structure and ground state.", "The magnetic order is undecided, since the lowest states are too close to rank with confidence.", "The crystal has moments on Cu, which has no U, and in our tests on such compounds the gap in r²SCAN+U was typically a third of HSE06's."]}, "run_times": {"this_property": ["Our DFT code, r²SCAN+U single point with Bader charges (20 atoms, 200 k-points, spin-polarised): 68 s on 16 vCPUs (Intel Xeon)."]}}